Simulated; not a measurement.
{"material": "amorphous SiO₂/largely crystalline HfO₂ with an oxide layer of Tm, at 10.9×10¹⁴ cations/cm²", "family": "thinner and thicker dipole layers between amorphous silica and largely crystalline hafnia", "design": {"dopant": "Tm", "codopant": null, "share": 50, "cations": 12}, "added_cations_1e14_per_cm2": {"Tm": 10.88}, "method": "Learned potentials made this structure. NEP89 quenched the two films, and PET-MAD relaxed them, and then, with every mass set to 25 u, melted the middle of the stack at 5000 K, held it at 3200 K for 4.5 ps, cooled it to 1400 K in 9 ps and then to 100 K, and relaxed it. r²SCAN in our DFT code at 500 eV (PAW, Γ point, dipole correction) then relaxed it for up to 12 steps, towards 0.12 eV/Å. Atoms tagged 0 stayed where the potentials put them, and those tagged 2 moved as one body. The undoped stacks' and crystalline oxides' values were calculated beforehand in our DFT code, with the same PAW files. A threshold shift is the vacuum step of a blank, which is the same stack with a layer of HfO₂, less this stack's. The learned potential is poor for open 4f shells, so it melted Lu in place of Tm, and only the DFT relaxation tells the two apart. There Tm is trivalent, with its 4f electrons held in the core, so their levels are left out of the gap. The blank's layer has as many cations as this one. What HSE06 adds to the blank is taken from a blank with eight. No cell was tested for whether bonds still join the silica to the hafnia.", "check_against_measurements": "At this dose the method failed its check. With La, Al and Y, mean shifts from the blank were 0.37 V off, where predicting no shift gives 0.29, though the three came out in the measured order. From the stack with no layer, which wasn't the check's zero, they were 0.20 V off. The measured values were interpolated or scaled from other doses, and the other elements and quantities are unchecked at this one. No measured shift was compared for Tm.", "limits": "There is no silicon channel, gate metal or fixed charge, and the layer was put at the interface by hand. The potentials have no explicit long-range electrostatics. PET-MAD's energies favour large dipoles more than r²SCAN's do, so it probably exaggerates differences between layers. The slab's free faces can set its gap. The melt's height is fixed by an assumed volume for each oxide, which the added thickness mostly repeats.", "note": "This is one small glass. Its step scatters from glass to glass by 0.6 to 1.2 V, depending on the layer, so only the mean of many is a prediction. A state's shares are as our DFT code divides it among the atoms, and another division would give other shares.", "caution": "Some of these results are doubtful; see the notes after them.", "zero_of_the_shifts": "The blank only adds HfO₂ to HfO₂, which should shift nothing, yet its vacuum step lies 0.41 ± 0.05 V from that of the stack with no layer, for an unknown cause. So the zero of these shifts is unsure by about that much, and those from the blank were mostly more negative than the measured ones. This layer's mean shift is negative from the blank and positive from the stack with no layer, so the calculation doesn't show which way it moves a threshold.", "threshold_shift_of_all_cells_V": {"mean": -0.392, "standard_error": 0.08, "cells": 128, "mean_from_the_stack_with_no_layer": 0.018}, "r2SCAN": {"vacuum_step_hafnia_less_silica_eV": 0.055, "slab_gap_eV": 3.901, "highest_filled_state_shares": {"O": 0.95, "Si": 0.0, "Hf": 0.04, "Tm": 0.01}, "lowest_empty_state_shares": {"O": 0.68, "Si": 0.26, "Hf": 0.01, "Tm": 0.06}, "threshold_shift_V": -1.123, "largest_force_left_eV_per_angstrom": 0.091, "dopants": {"Tm": {"effective_coordination_number": 5.5, "oxygen_bond_angstrom": 2.223, "share_of_its_oxygens_on_Si": 0.46, "share_of_its_oxygens_on_Hf": 0.49}}, "Si_O_Si_bridges": 39, "oxygens_on_one_Si": 18, "O_O_bonds": 0}, "structure_from_the_learned_potentials": {"cell_angstrom": [10.5, 10.5, 30.0], "elements": "O O Si O Si O Si O O O O Si O Si O O Si O O O O O O Si O O O O Si O O O Si Si Si O O Si O O Si O Si O O Si Si O O Si O Si Si O Si Si O O O O O O O O O O O Si O O Si Si Hf O O Hf O Hf Hf O O O O O O Hf O Hf O O O O O Hf Hf O Hf Hf O O Hf Hf O O Hf Hf Hf O O Hf O Hf O O O O O O Hf Hf O O O Hf O Hf O O O O O O O O O O O O Hf O O O Hf Hf Tm O Tm Tm Tm O O O Tm Tm O O O O O Tm Tm O O Tm O O Tm O O O O Tm O Tm", "tags": "111000110001001010101111110011110111101001001100010100001011100110110101222222112212222211212222122111211211212111222212121211211121111121121121111111111111111111111111111111", "positions_angstrom": [[3.207, 4.194, 15.952], [5.186, 6.586, 11.976], [9.94, 3.322, 12.58], [10.055, 2.446, 8.874], [4.059, 4.326, 5.924], [10.076, 6.903, 7.716], [5.111, 6.274, 10.392], [7.851, 9.54, 12.049], [9.13, 8.247, 5.838], [6.52, 6.773, 7.679], [8.006, 0.011, 5.77], [3.763, 10.358, 11.722], [5.602, 4.932, 5.859], [1.937, 6.441, 5.617], [1.402, 7.828, 9.609], [5.473, 0.71, 6.507], [4.75, 4.701, 15.81], [7.048, 4.171, 7.911], [7.692, 6.612, 13.415], [9.766, 10.467, 7.623], [8.732, 0.362, 10.065], [5.475, 7.705, 9.678], [4.068, 0.609, 10.287], [2.897, 1.274, 9.373], [2.929, 2.895, 9.644], [9.447, 5.374, 15.158], [3.003, 5.303, 5.078], [2.064, 6.485, 7.242], [8.772, 9.335, 10.735], [2.024, 6.986, 15.226], [1.229, 4.621, 8.998], [6.526, 9.155, 18.915], [3.913, 1.186, 6.351], [9.152, 5.926, 13.664], [7.443, 4.161, 9.516], [1.256, 8.636, 17.796], [0.211, 3.526, 11.169], [9.46, 9.825, 6.133], [6.441, 5.254, 10.292], [7.665, 1.368, 7.964], [1.809, 9.397, 5.874], [8.101, 8.182, 9.744], [6.841, 5.403, 6.856], [6.835, 9.361, 7.883], [10.449, 6.72, 13.198], [10.403, 3.859, 9.628], [6.793, 7.977, 8.738], [0.389, 10.054, 5.349], [3.007, 0.001, 5.641], [2.295, 0.55, 14.062], [3.948, 2.685, 5.632], [2.885, 4.384, 8.924], [1.074, 7.456, 8.077], [0.328, 6.162, 5.312], [9.141, 1.09, 8.639], [9.542, 6.713, 6.19], [3.166, 9.798, 14.669], [3.537, 4.511, 7.405], [0.768, 10.49, 13.945], [9.005, 4.702, 9.538], [3.796, 5.458, 9.815], [3.166, 1.264, 7.796], [1.465, 8.93, 7.437], [2.986, 0.952, 12.641], [5.155, 9.909, 12.352], [2.218, 7.992, 5.112], [10.366, 9.17, 11.055], [6.71, 2.395, 15.102], [8.254, 5.712, 6.076], [1.6, 0.265, 9.701], [6.946, 0.243, 7.013], [1.371, 9.269, 10.415], [9.732, 8.884, 24.484], [2.729, 2.386, 22.915], [7.978, 4.79, 24.911], [7.981, 0.976, 23.396], [9.727, 2.388, 22.912], [4.48, 0.976, 23.399], [6.217, 2.644, 20.76], [4.389, 8.75, 17.338], [2.729, 7.634, 22.899], [0.98, 10.028, 24.916], [8.04, 3.762, 21.061], [7.984, 10.032, 24.917], [9.731, 5.107, 23.096], [6.231, 8.885, 24.488], [6.229, 10.361, 23.107], [0.982, 6.222, 23.379], [4.333, 8.927, 20.485], [4.449, 1.193, 21.158], [4.477, 10.032, 24.922], [7.994, 9.055, 21.074], [9.736, 7.634, 22.896], [2.731, 3.64, 24.497], [6.23, 3.643, 24.492], [7.978, 2.346, 24.868], [2.68, 2.424, 20.738], [9.729, 3.64, 24.494], [9.732, 10.361, 23.1], [5.205, 5.343, 14.411], [4.782, 10.087, 15.789], [7.956, 10.492, 19.645], [4.482, 2.344, 24.872], [9.821, 6.566, 19.473], [6.165, 7.935, 20.764], [0.981, 0.975, 23.394], [9.97, 7.525, 17.481], [1.038, 6.454, 21.251], [0.98, 7.586, 24.855], [9.79, 7.99, 20.844], [0.981, 4.784, 24.912], [0.993, 5.18, 19.461], [6.397, 4.04, 19.185], [4.203, 0.952, 17.121], [6.23, 5.108, 23.091], [7.983, 7.592, 24.85], [6.226, 2.387, 22.912], [2.732, 5.104, 23.098], [2.725, 7.762, 20.848], [7.981, 6.225, 23.377], [0.932, 1.276, 21.289], [4.482, 4.789, 24.913], [7.932, 6.543, 21.254], [2.73, 8.883, 24.487], [8.179, 6.204, 17.54], [0.755, 10.409, 18.8], [0.976, 2.341, 24.869], [2.579, 3.779, 18.934], [9.63, 1.165, 19.275], [2.214, 1.8, 15.035], [6.232, 7.637, 22.898], [9.432, 9.099, 18.874], [1.074, 8.994, 20.547], [4.487, 6.506, 21.261], [7.989, 1.233, 21.29], [9.612, 4.064, 19.028], [4.484, 7.591, 24.85], [6.216, 6.599, 19.297], [7.943, 5.288, 19.657], [2.73, 10.359, 23.103], [0.951, 3.75, 20.891], [4.411, 3.651, 20.88], [4.481, 6.223, 23.377], [9.753, 2.578, 20.791], [6.297, 7.51, 17.26], [7.266, 2.858, 10.447], [10.416, 1.687, 15.196], [4.515, 5.134, 19.405], [1.253, 4.934, 15.224], [9.686, 8.31, 15.735], [2.608, 9.173, 11.48], [0.475, 3.444, 13.786], [6.452, 4.91, 12.809], [7.358, 1.352, 11.949], [0.741, 0.797, 17.052], [9.189, 1.899, 12.739], [0.762, 5.906, 17.395], [2.503, 1.006, 19.174], [2.711, 6.507, 19.226], [0.699, 8.337, 14.332], [2.785, 7.294, 17.144], [4.83, 5.852, 17.036], [6.204, 0.866, 15.118], [9.034, 4.178, 16.862], [8.822, 4.561, 12.713], [0.442, 3.368, 16.485], [2.451, 2.291, 17.148], [5.83, 3.449, 16.024], [6.399, 1.265, 19.263], [6.599, 2.807, 13.481], [6.055, 8.529, 15.242], [4.611, 0.064, 19.084], [8.267, 2.512, 15.663], [6.3, 8.267, 13.144]]}, "structure_after_r2SCAN": {"cell_angstrom": [10.5, 10.5, 30.0], "elements": "O O Si O Si O Si O O O O Si O Si O O Si O O O O O O Si O O O O Si O O O Si Si Si O O Si O O Si O Si O O Si Si O O Si O Si Si O Si Si O O O O O O O O O O O Si O O Si Si Hf O O Hf O Hf Hf O O O O O O Hf O Hf O O O O O Hf Hf O Hf Hf O O Hf Hf O O Hf Hf Hf O O Hf O Hf O O O O O O Hf Hf O O O Hf O Hf O O O O O O O O O O O O Hf O O O Hf Hf Tm O Tm Tm Tm O O O Tm Tm O O O O O Tm Tm O O Tm O O Tm O O O O Tm O Tm", "tags": "111000110001001010101111110011110111101001001100010100001011100110110101222222112212222211212222122111211211212111222212121211211121111121121121111111111111111111111111111111", "positions_angstrom": [[3.195, 4.082, 15.863], [5.142, 6.591, 11.934], [9.871, 3.259, 12.489], [10.055, 2.446, 8.874], [4.059, 4.326, 5.924], [10.076, 6.903, 7.716], [5.081, 6.3, 10.359], [7.912, 9.482, 12.035], [9.13, 8.247, 5.838], [6.52, 6.773, 7.679], [8.006, 0.011, 5.77], [3.843, 10.389, 11.637], [5.602, 4.932, 5.859], [1.937, 6.441, 5.617], [1.447, 7.822, 9.595], [5.473, 0.71, 6.507], [4.717, 4.627, 15.702], [7.048, 4.171, 7.911], [7.612, 6.533, 13.335], [9.766, 10.467, 7.623], [8.715, 0.336, 10.04], [5.457, 7.735, 9.653], [4.141, 0.633, 10.202], [2.919, 1.298, 9.368], [2.942, 2.916, 9.637], [9.517, 5.379, 14.946], [3.003, 5.303, 5.078], [2.064, 6.485, 7.242], [8.815, 9.313, 10.713], [1.968, 6.892, 15.006], [1.217, 4.618, 8.963], [6.422, 9.074, 18.728], [3.913, 1.186, 6.351], [9.116, 5.917, 13.476], [7.428, 4.17, 9.514], [1.185, 8.552, 17.624], [0.21, 3.501, 11.122], [9.46, 9.825, 6.133], [6.417, 5.285, 10.242], [7.665, 1.368, 7.964], [1.809, 9.397, 5.874], [8.117, 8.168, 9.722], [6.841, 5.403, 6.856], [6.835, 9.361, 7.883], [10.286, 6.81, 12.882], [10.389, 3.868, 9.604], [6.793, 7.977, 8.738], [0.389, 10.054, 5.349], [3.007, 0.001, 5.641], [2.281, 0.531, 13.895], [3.948, 2.685, 5.632], [2.871, 4.396, 8.916], [1.074, 7.456, 8.077], [0.328, 6.162, 5.312], [9.141, 1.09, 8.639], [9.542, 6.713, 6.19], [3.155, 9.757, 14.456], [3.537, 4.511, 7.405], [0.765, 10.472, 13.718], [8.99, 4.707, 9.518], [3.771, 5.486, 9.783], [3.166, 1.264, 7.796], [1.465, 8.93, 7.437], [3.033, 0.987, 12.515], [5.273, 10.0, 12.232], [2.218, 7.992, 5.112], [10.416, 9.184, 10.994], [6.687, 2.346, 15.01], [8.254, 5.712, 6.076], [1.638, 0.28, 9.692], [6.946, 0.243, 7.013], [1.431, 9.276, 10.386], [9.619, 8.806, 24.279], [2.615, 2.309, 22.71], [7.864, 4.713, 24.706], [7.868, 0.899, 23.191], [9.613, 2.311, 22.708], [4.366, 0.899, 23.194], [6.118, 2.565, 20.564], [4.29, 8.703, 17.158], [2.616, 7.557, 22.694], [0.867, 9.951, 24.711], [7.942, 3.698, 20.874], [7.87, 9.955, 24.712], [9.617, 5.03, 22.891], [6.118, 8.808, 24.283], [6.116, 10.284, 22.902], [0.869, 6.145, 23.174], [4.228, 8.835, 20.294], [4.339, 1.101, 20.947], [4.364, 9.954, 24.717], [7.887, 8.985, 20.877], [9.622, 7.557, 22.691], [2.618, 3.562, 24.292], [6.116, 3.566, 24.287], [7.865, 2.269, 24.663], [2.578, 2.352, 20.551], [9.615, 3.563, 24.29], [9.618, 10.284, 22.895], [5.126, 5.248, 14.283], [4.72, 10.046, 15.656], [7.856, 10.42, 19.444], [4.368, 2.267, 24.667], [9.727, 6.494, 19.263], [6.061, 7.86, 20.578], [0.867, 0.898, 23.19], [9.902, 7.477, 17.277], [0.935, 6.371, 21.048], [0.867, 7.509, 24.65], [9.672, 7.908, 20.645], [0.867, 4.707, 24.707], [0.889, 5.106, 19.282], [6.291, 3.964, 19.015], [4.146, 0.908, 16.953], [6.117, 5.03, 22.886], [7.87, 7.515, 24.645], [6.112, 2.31, 22.707], [2.619, 5.027, 22.893], [2.616, 7.685, 20.653], [7.868, 6.148, 23.172], [0.822, 1.194, 21.078], [4.368, 4.712, 24.708], [7.845, 6.47, 21.053], [2.617, 8.806, 24.282], [8.103, 6.167, 17.32], [0.656, 10.326, 18.626], [0.863, 2.264, 24.664], [2.49, 3.71, 18.778], [9.533, 1.08, 19.078], [2.172, 1.748, 14.896], [6.119, 7.56, 22.693], [9.327, 9.018, 18.658], [0.961, 8.906, 20.349], [4.37, 6.422, 21.06], [7.885, 1.161, 21.083], [9.517, 3.993, 18.846], [4.37, 7.514, 24.645], [6.131, 6.518, 19.122], [7.842, 5.204, 19.479], [2.617, 10.282, 22.898], [0.84, 3.677, 20.704], [4.311, 3.562, 20.713], [4.367, 6.146, 23.172], [9.65, 2.5, 20.592], [6.235, 7.46, 17.122], [7.212, 2.88, 10.444], [10.358, 1.598, 15.05], [4.401, 5.056, 19.244], [1.272, 4.82, 15.077], [9.681, 8.281, 15.529], [2.714, 9.174, 11.4], [0.416, 3.356, 13.682], [6.397, 4.83, 12.704], [7.246, 1.264, 11.897], [0.673, 0.688, 16.867], [9.106, 1.848, 12.622], [0.66, 5.817, 17.186], [2.402, 0.932, 18.98], [2.602, 6.436, 19.022], [0.683, 8.29, 14.107], [2.712, 7.226, 16.952], [4.765, 5.799, 16.89], [6.201, 0.813, 15.04], [9.043, 4.19, 16.681], [8.773, 4.514, 12.585], [0.418, 3.276, 16.333], [2.374, 2.211, 17.022], [5.833, 3.412, 15.934], [6.303, 1.187, 19.07], [6.538, 2.748, 13.398], [6.024, 8.507, 15.127], [4.508, -0.008, 18.918], [8.25, 2.49, 15.512], [6.303, 8.23, 13.066]]}, "notes_on_the_results": {"known_limit": "Where our DFT code holds a lanthanide's 4f shell in the core, it uses pslibrary's PAW files with an added f projector. That projector was set by agreement with VASP, so a repeat in VASP isn't wholly independent. "}, "run_times": ["melt and quench of 2 cells with the learned potential PET-MAD, 64 runs (174 atoms): 3,238 to 5,021 s each on 4 vCPUs (AMD EPYC).", "r²SCAN relaxation in our DFT code, 128 runs (174 atoms): 156 to 1,093 s each on 16 vCPUs (AMD EPYC, Intel Xeon).", "HSE06 single point in our DFT code, 4 runs (174 atoms): 609 to 1,750 s each on 16 vCPUs (AMD EPYC, Intel Xeon)."]}